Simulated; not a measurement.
{"formula": "Cs2Mg(H2P2O7)2·2H2O", "space_group": "P-1", "property": "relaxed structure and formation energy", "method": {"name": "r²SCAN", "program": "dft", "known_error": "On oxides and halides in our tests, it missed measured formation enthalpies by 0.07 eV per atom and volumes by 1% on average. Its competing phases and elements may have used any of our builds. Put on one zero, their energies agreed within 0.13 meV per atom in nine of ten, but about one magnetic run in fifty ended in another state."}, "notes": ["The hull is built from a list of measured and predicted phases of these elements, in the same method. Most of those were relaxed by a learned potential and then loosely by DFT, which in a few left the potential's cell as it was.", "The formation energy leaves out zero-point energy, which matters with so much hydrogen.", "A label such as H1 counts that element's sites, in the structure's order.", "The formation energy is relative to bcc Cs, hcp Mg, H₂ molecules, black P (measured enthalpies usually start from red P or else from white P, which lies higher) and O₂ molecules.", "Our list of phases has no other structure of this formula, so none was compared.", "The gap in r²SCAN is typically 20 to 30% too narrow, by our tests."], "structure": {"cell": {"a": 7.057, "b": 7.459, "c": 7.98, "alpha": 83.64, "beta": 68.87, "gamma": 87.53}, "sites": [["Cs", "2i", 0.4099, 0.795, 0.2207], ["Mg", "1a", 0, 0, 0], ["H", "2i", 0.1164, 0.1952, 0.6553], ["H", "2i", 0.1271, 0.3226, 0.7971], ["H", "2i", 0.2224, 0.471, 0.0489], ["H", "2i", 0.3995, 0.2498, 0.4041], ["P", "2i", 0.1277, 0.2457, 0.2612], ["P", "2i", 0.2732, 0.6958, 0.7532], ["O", "2i", 0.0797, 0.2054, 0.784], ["O", "2i", 0.1136, 0.7233, 0.6482], ["O", "2i", 0.1665, 0.1219, 0.1162], ["O", "2i", 0.1977, 0.1819, 0.4144], ["O", "2i", 0.2228, 0.4356, 0.1764], ["O", "2i", 0.2374, 0.5095, 0.854], ["O", "2i", 0.2557, 0.8487, 0.8651], ["O", "2i", 0.473, 0.7031, 0.5839]], "relaxed_in": "r²SCAN", "before_relaxation": {"source": "a measured one from the Crystallography Open Database", "space_group": "P-1", "cell": {"a": 7.093, "b": 7.461, "c": 8.023, "alpha": 83.78, "beta": 68.56, "gamma": 87.85}, "sites": [["Cs", "2i", 0.4096, 0.7961, 0.2216], ["Mg", "1a", 0, 0, 0], ["H", "2i", 0.087, 0.181, 0.683], ["H", "2i", 0.145, 0.299, 0.781], ["H", "2i", 0.2172, 0.4583, 0.0724], ["H", "2i", 0.4345, 0.2435, 0.3954], ["P", "2i", 0.1264, 0.2472, 0.2612], ["P", "2i", 0.2759, 0.6985, 0.7518], ["O", "2i", 0.0789, 0.2059, 0.7854], ["O", "2i", 0.1144, 0.7214, 0.6485], ["O", "2i", 0.1656, 0.1233, 0.1171], ["O", "2i", 0.1959, 0.1836, 0.4145], ["O", "2i", 0.2209, 0.4372, 0.1762], ["O", "2i", 0.2434, 0.5105, 0.8514], ["O", "2i", 0.2572, 0.8505, 0.8636], ["O", "2i", 0.4737, 0.7074, 0.5826]]}}, "values": {"formation_energy_eV_per_atom": -1.989, "energy_above_hull_meV_per_atom": 0, "cohesive_energy_eV_per_atom": 4.59, "band_gap_eV": 6.15, "gap_is_direct": false, "least_direct_gap_eV": 6.18, "density_g_per_cm3": 2.89, "volume_Å3_per_atom": 12.56, "magnetic_order": "none", "dimensions_of_bonding": 3, "is_polar": false, "nearest_neighbours_Å": {"H–O": 0.98, "P–O": 1.5, "Mg–O": 2.03, "Cs–O": 3.09}, "neighbours": {"Cs": "11 O at 3.09 to 3.59 Å [1 more O at 3.82 Å]", "Mg": "6 O (2 at 2.03, 2 at 2.09 and 2 at 2.10 Å) [MgO₆ octahedron]", "H1 and H2": "1 O at 0.98 Å, facing 1 O at 1.80 to 1.81 Å (O–H···O 167 to 177°)", "H3 and H4": "1 O at 1.02 Å, facing 1 O at 1.50 to 1.52 Å (O–H···O 172 to 174°)", "P1 and P2": "4 O at 1.50 to 1.62 Å", "O1": "2 H at 0.98 Å (108° apart), 1 Mg at 2.10 Å and 2 Cs at 3.47 and 3.59 Å", "O2": "2 P at 1.61 and 1.62 Å (126° apart) and 1 Cs at 3.29 Å", "O3 and O7": "1 P at 1.50 Å, 1 Mg at 2.03 to 2.09 Å and 2 Cs at 3.13 to 3.47 Å", "O4 and O6": "1 P at 1.50 to 1.51 Å and 1 Cs at 3.23 to 3.45 Å", "O5 and O8": "1 H at 1.02 Å, 1 P at 1.56 to 1.57 Å and 1 Cs at 3.09 to 3.15 Å"}, "shortest_distances_of_other_pairs_Å": {"Cs–P": 3.82}, "lowest_mixture_of_other_formulas": [{"formula": "CsH2PO4", "space_group": "P2_1", "share_of_atoms": 0.344, "formation_energy_eV_per_atom": -1.963, "structure_is_from": "the Materials Project"}, {"formula": "Cs(H3PO4)(H2PO4)", "space_group": "P2_1/c", "share_of_atoms": 0.344, "formation_energy_eV_per_atom": -1.805, "structure_is_from": "the Materials Project"}, {"formula": "Mg2P2O7·2H2O", "space_group": "P2_1/c", "share_of_atoms": 0.183, "formation_energy_eV_per_atom": -2.178, "structure_is_from": "the Materials Project"}, {"formula": "MgH2P2O7", "space_group": "C2/c", "share_of_atoms": 0.129, "formation_energy_eV_per_atom": -2.232, "structure_is_by_analogy": true}], "energy_above_that_mixture_meV_per_atom": -6}, "measured": ["Measured at 173 K: a = 7.093 Å, b = 7.461 Å, c = 8.023 Å, α = 83.78°, β = 68.56° and γ = 87.85° (Essehli et al., Acta Crystallographica E, 2008; COD 2220420). The relaxed volume is 0.9% smaller. In the measured cell, the relaxed fractional coordinates put every atom but H within 0.05 Å of its measured place, and every H within 0.26 Å. A measured place of H is often rough, above all where it was found with X-rays, which hardly see H and put it too near the atom that it is bonded to.", "Measured: volume 12.67 Å³/atom (173 K, diffraction)."], "notes_on_the_results": {"notes": ["DFT reaches this structure both by itself and after a learned potential has taken the relaxation's first steps. No distortion of lower symmetry was looked for, except any that an order of spins or orbitals brings, so the crystal may be unstable against one.", "Through its 6 O, Mg shares corners with 4 P. Through its 4 O, each P shares corners with 1 Mg and 1 P (P–O–P 126°). That count leaves out Cs.", "The relaxed crystal is itself among the listed phases, one from the Materials Project, and the Materials Project or the COD lists a sample in its space group.", "No moments survive from a start with parallel spins.", "The band gap is indirect, from the zone-boundary point k = (0, 0.5, 0.5) to Γ. The least direct gap lies at Γ. Here k is in the reciprocal axes of the conventional cell."]}, "run_times": {"relaxation_and_ground_state": ["The learned potential PET-MAD, first guess at the structure, which DFT may not use (31 atoms): 22 s on 4 vCPUs (AMD EPYC).", "r²SCAN single point, 3 runs (31 atoms): from 13 s (36 k-points, spin-polarised) to 17 s (120 k-points) on 16 vCPUs (AMD EPYC), summing to 44 s.", "r²SCAN relaxation, 2 runs (31 atoms): 11 s (36 k-points, 8 steps) and 16 s (18 k-points, 10 steps) on 16 vCPUs (AMD EPYC).", "r²SCAN single point with band energies, 2 runs (31 atoms, 36 k-points): 11 s (bands at 30 k-points) and 17 s (bands at 125 k-points) on 16 vCPUs (AMD EPYC).", "Together these used 28 vCPU-minutes."]}}